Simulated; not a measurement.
{"formula": "Rb2MnP2S6", "space_group": "P2_1/c", "property": "electronic permittivity and Born charges", "method": {"name": "HSE06 perturbation theory, with the ions held, on the structure from r²SCAN+rVV10, in its magnetic order", "program": "dft", "known_error": "In our tests of HSE06 on 15 magnetic insulators, beside four in which it gave no value or didn't finish, the electronic permittivity was typically 6% from the measured one, and no crystal's mean error was much over 10%, except in two compounds of Eu, whose values were 20 and 51% too high."}, "notes": ["The indices and the reflectance, at normal incidence, hold well below the gap and above the vibrations, and the polarisability is by Clausius and Mossotti's relation. A single permittivity is a mean over directions, and the single index and the reflectance follow from the mean electronic permittivity. The principal indices are listed lowest first, and the birefringence is their spread.", "Tensors have x along a and y in the plane of a and b, and a Born tensor is that of the atom at its site's listed position, with a row for each direction of the field. An element's sites are numbered in the structure's order.", "The structure's stability wasn't tested in HSE06.", "The remaining notes are on the crystal's structure and ground state.", "Without a U, the gap in r²SCAN+rVV10 of a compound with moments on an open d shell can be several times too narrow.", "r²SCAN+rVV10 can choose the wrong magnetic order, or give one to a crystal that really has none."], "structure": {"cell": {"a": 6.124, "b": 12.239, "c": 8.991, "beta": 124.55}, "sites": [["Rb", "4e", 0.2949, 0.1745, 0.5244], ["Mn", "2a", 0, 0, 0], ["P", "4e", 0.3423, 0.5408, 0.3728], ["S", "4e", 0.0443, 0.0698, 0.7451], ["S", "4e", 0.2235, 0.6689, 0.4534], ["S", "4e", 0.4727, 0.0774, 0.2481]], "relaxed_in": "r²SCAN+rVV10", "starting_structure": "a measured one from the Crystallography Open Database"}, "values": {"electronic_permittivity": 3.96, "refractive_index": 1.99, "principal_refractive_indices": [1.899, 1.926, 2.137], "birefringence": 0.238, "reflectance_below_the_gap": 0.11, "electronic_polarisability_Å3_per_formula_unit": 32.9, "electronic_permittivity_tensor": [[4.56, 0, -0.05], [0, 3.71, 0], [-0.05, 0, 3.61]], "born_charges_e": [{"site": "Rb", "mean": 1.37, "tensor": [[1.27, 0.12, -0.06], [0.07, 1.47, 0], [-0.07, -0.02, 1.37]]}, {"site": "Mn", "mean": 1.96, "tensor": [[3.27, 0.02, -0.02], [-0.11, 1.15, 0.21], [-0.19, 0.25, 1.47]]}, {"site": "P", "mean": 1.95, "tensor": [[3.13, 0.13, -0.4], [0.11, 1.58, 0.37], [-0.21, 0.3, 1.14]]}, {"site": "S1", "mean": -1.39, "tensor": [[-1.85, 0.33, -0.12], [0.26, -1.08, 0.31], [-0.16, 0.43, -1.24]]}, {"site": "S2", "mean": -1.45, "tensor": [[-1.87, 0.41, 0.25], [0.33, -1.68, -0.18], [0.12, 0, -0.79]]}, {"site": "S3", "mean": -1.46, "tensor": [[-2.31, 0.19, 0.33], [0.24, -0.86, -0.23], [0.41, -0.25, -1.22]]}]}, "ground_state": {"method": "r²SCAN+rVV10", "program": "dft", "energy_above_hull_meV_per_atom": 0, "magnetic_order": "antiferromagnetic"}, "run_times": {"this_property": ["HSE06 single point (44 atoms, 4 k-points, spin-polarised): 37 s on 16 vCPUs (AMD EPYC).", "HSE06 DFPT permittivity and Born charges with their ground state (44 atoms, 4 k-points, further k-points of its own for the field's response, spin-polarised): 6.2 min on 32 vCPUs (AMD EPYC).", "Together these used 3.5 vCPU-hours."]}}